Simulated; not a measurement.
{"material": "rutile TiO₂ with 2 Al for Ti and 1 O vacancy in 8 formula units, in the lowest arrangement found, as a (110) film at +1% biaxial strain", "wanted": "its permittivity, soft modes and gap, as a capacitor's dielectric", "series": ["rutile TiO₂ with n times 2 Al for Ti and 1 O vacancy, in the lowest arrangement found, as a (110) film at +1% biaxial strain: the share changes", "rutile TiO₂ with 2 Al for Ti and 1 O vacancy in 8 formula units, in the lowest arrangement found, as a (110) film under biaxial strain: the strain changes", "rutile TiO₂ with 2 Al for Ti and 1 O vacancy in 8 formula units, in the lowest arrangement found, as a (hkl) film at +1% biaxial strain: the film's plane changes"], "method": "Plane-wave PAW DFT in VASP 6.6.1 (a patched build, r10), at 0 K and without spin, in a neutral periodic cell, Ti₆Al₂O₁₅. It has a cutoff of 600 eV, mostly the GW potentials, a correction for Pulay stress, and 16 k-points, moved a quarter of a step off Γ. The learned potential PET-MAD relaxed all 16 distinct arrangements of the added and missing atoms, and the film keeps the stress-free cell's. It then searched for distortions from 33 shaken starts, and PBEsol relaxed its lowest 2 minima and went on from the lowest. The arrangements had two searches, of which the second and longer favoured symmetric ones, and replaced the first only if PBEsol put it 3 meV per formula unit lower. As the cell repeats, its added Al atoms form endless sheets of sites under 4.7 Å apart. Each functional relaxed the atoms and the lattice itself, and went on downhill wherever a vibration at Γ was unstable, alone or with a strain, whose stiffness was taken from the learned potential. So only distortions with this cell's period were tried. The film is a bulk cell with no surfaces, which can stretch and shear out of its plane. Its strain is counted from the stress-free cell's lattice in the same functional, with the shear that its dopants' order gives it, and is positive in tension. Force constants are by central differences: along all 66 directions in PBEsol, and along the soft and polar ones (9 in r²SCAN+rVV10 and 11 in the LDA) in the others, with PBEsol's between the rest. Optical permittivities and Born charges are by perturbation theory, which VASP doesn't have for meta-GGAs. So each permittivity that is labelled r²SCAN+rVV10 has that functional's structure and forces, but PBEsol's optical part and Born charges on that structure. For fields of 1 MV/cm, the atoms are relaxed at fixed strain under the field's forces on their zero-field Born charges, with the symmetry that the field leaves. Gaps are on a finer mesh through Γ. A hybrid's is for the r²SCAN+rVV10 structure, as PBEsol's gap there plus the hybrid's change from it on a coarse mesh. The dielectric-dependent hybrid is PBE0 with its share of exact exchange set to 1 over PBEsol's mean optical permittivity there.", "definitions": "Permittivities are relative and at fixed strain, for one domain with classical ions at 0 K, and have no part from moving walls, hopping defects or carriers. a, b and c are the conventional axes of the ideal rutile structure, as this cell deforms them. Where it shears them, values along a, b and c are along the three perpendicular directions that lie nearest to them. A mean is a third of the trace. A numerical range is for every force constant being 0.1 eV/Å² stiffer or softer, and a permittivity is given as over a value where a direction that carries a dipole is too flat to resolve. The permittivity between two fields is the change in electric displacement over the change in field, each applied to the relaxed cell. An axis's soft mode is the lowest transverse vibration that gives at least a tenth of the ions' permittivity along it, or else the one that gives most. Where several give about a tenth, a slight change in the forces can change which that is. Even with no strain, a film's plane can split equal vibrations, and so their share. A negative frequency is an imaginary one. A polar distortion is one that allows a polarisation which the ions on their ideal sites wouldn't, and may be only a dopant's off-centring. Shifts are from the nearest ideal sites, less the anions' mean shift. Their polarisation has no part from the electrons, and includes that of the atoms that move around a dopant or vacancy, which isn't ferroelectricity. Space groups hold within 0.012 Å, and coordinations are Hoppe's effective ones. A cell's framework is the bonds of the cations on Ti's sites, up to 1.3 times each one's mean length. The cell counts as its phase while it keeps most of the ideal framework's bonds, gains few others, and keeps roughly its shape, so it may be tilted, distorted, or rebuilt around a dopant.", "known_errors": ["Against measurements, where the first method is judged by marks that were set beforehand. In these checks alone, a cell with any polar distortion counts as having a 1/ε of 0, since none of the measured crystals is ferroelectric.", "1/ε of rutile, anatase, SnO₂ and GeO₂ at room temperature, in r²SCAN+rVV10, PBEsol and the LDA: 7 values are off by a mean 27%, 31% and 21%, or with signs −23%, −31% and −19% (mark 20%). That misses.", "1/ε of rutile, titanates and BaZrO₃ under 50 K, in r²SCAN+rVV10, PBEsol and the LDA: 6 values are off by a mean 32%, 49% and 31%, or with signs −27%, −49% and −2.7% (mark 20%). That misses.", "1/ε between undoped oxides or their axes, in r²SCAN+rVV10, PBEsol and the LDA: 20 changes are off by 23%, 24% and 26% of their mean size (mark 50%); the sign is right in 20, 20 and 20 of 20 (mark 80%). That passes. Scored again afterwards, with each polar cell's own permittivity: 20 changes are off by 24%, 26% and 26% of their mean size; the sign is right in 20, 19 and 20 of 20.", "1/ε with doping or alloying, in rutile, perovskites and MgO, where Al in rutile has only a sign, in r²SCAN+rVV10, PBEsol and the LDA: 7 changes are off by 132%, 122% and 136% of their mean size (mark 50%); the sign is right in 8, 5 and 7 of 10 (mark 80%). That misses. Scored again afterwards, with each polar cell's own permittivity: 7 changes are off by 62%, 72% and 63% of their mean size; the sign is right in 8, 6 and 7 of 10.", "Anatase's soft mode under strain, with no measurement on strained rutile, in r²SCAN+rVV10, PBEsol and the LDA: 3 changes are off by 113%, 121% and 62% of their mean size (mark 50%); the sign is right in 3, 3 and 3 of 3 (mark 100%). That misses.", "SrTiO₃'s permittivity between ±1 MV/cm at room temperature, from a fit that is probably extrapolated, and which of two directions in rutile a field lowers more, in r²SCAN+rVV10, PBEsol and the LDA: 1 value is off by 39%, 54% and 17%, or with signs 39%, 54% and 17% (mark 30%); the sign is right in 1, 1 and 1 of 1 (mark 100%). That misses.", "Undoped oxides' soft modes at room temperature, in r²SCAN+rVV10, PBEsol and the LDA: 11 values are off by a mean 17%, 27% and 15%, or with signs −14%, −27% and −9% (mark 15%). That misses.", "Lattice constants from rutile to RuO₂, IrO₂ and SnO₂, in r²SCAN+rVV10, PBEsol and the LDA: 6 changes are off by 10%, 17% and 16% of their mean size (mark 20%); the sign is right in 6, 6 and 6 of 6 (mark 100%). That passes.", "Undoped oxides' lattice constants at room temperature, in r²SCAN+rVV10, PBEsol and the LDA: 12 values are off by a mean 0.2%, 0.3% and 1.2%, or with signs −0.2%, −0.3% and −1.2% (mark 0.5%). That passes.", "Undoped oxides' optical permittivity, which for the first method is PBEsol's on its structure, in r²SCAN+rVV10, PBEsol and the LDA: 7 values are off by a mean 15%, 16% and 15%, or with signs 15%, 16% and 15% (mark 10%). That misses.", "Undoped oxides' gaps, mostly optical ones, in HSE06, the dielectric-dependent hybrid, r²SCAN+rVV10, PBEsol and the LDA: 18 values are off by a mean 8%, 6%, 29%, 42% and 40%, or with signs −2.6%, 3.0%, −29%, −42% and −40% (mark 10%); 11 changes are off by 38%, 20%, 38%, 48% and 43% of their mean size (mark 50%); the sign is right in 10, 11, 10, 9 and 10 of 11 (mark 80%). That passes.", "Undoped rutile TiO₂ is much too soft here. Its permittivity in r²SCAN+rVV10 is about 270 along a and 440 along c, against a measured 90 and 167 at room temperature, and 115 and 251 at 4 K (Samara and Peercy). So it probably turns polar too readily with strain or dopants. In PBEsol even the stress-free crystal distorts, by its vibration at (½, ½, ¼), which the real one doesn't.", "A ferroelectric cell's permittivity is that of one frozen domain. So a dopant or strain that makes it more polar can lower it here, and yet raise it at room temperature, by bringing the Curie point nearer. No such permittivity has a check against measurements.", "A finer k-mesh moved a soft mode's force constant by up to 0.1 eV/Å² in rutile, anatase and SrTiO₃, which is about 3% of a permittivity of 100, and 30% of one of 1,000. Equivalent axes can differ by as much. Four cases were repeated whole on finer meshes, which moved their gaps by under 1%.", "In the first 63 repeats in Quantum ESPRESSO, with other potentials, PBEsol's 1/ε differed by a median 3%. Soft crystals differed more: KTaO₃'s permittivity was about 330 here and 2,500 there, and BaO's 109 and 75.", "A doped cell is one arrangement, and not an average over them. So the arrangement, and the cell's shape, can decide the sign of a change, and of a trend with the share.", "The learned potential slightly favours polar forms. Of the first 135 cells that were searched again from another seed, two ended lower, by 1 and 4 meV per formula unit. "], "doubts": ["Some of these results are doubtful; see the notes after them."], "static_permittivity_normal_to_the_film": {"r²SCAN+rVV10": 34.8, "PBEsol": 32.7, "LDA": 41.2}, "static_permittivity_along_a_b_c": {"r²SCAN+rVV10": [35.3, 35.3, 110], "PBEsol": [35.3, 35.3, 119], "LDA": [38.1, 38.1, 116]}, "mean_static_permittivity": {"r²SCAN+rVV10": 60.1, "PBEsol": 63.1, "LDA": 64.1}, "principal_static_permittivities": {"r²SCAN+rVV10": [33.7, 35.7, 111], "PBEsol": [31.0, 37.7, 121], "LDA": [35.1, 40.3, 117]}, "optical_permittivity_along_a_b_c": {"PBEsol on the r²SCAN+rVV10 structure": [5.64, 5.64, 6.57], "PBEsol": [5.57, 5.57, 6.5], "LDA": [5.7, 5.7, 6.61]}, "normal to the film": {"static_permittivity's_numerical_range": {"r²SCAN+rVV10": [34.3, 35.4], "PBEsol": [32.2, 33.2], "LDA": [40.4, 42.0]}, "permittivity_between_fields_of_±1_MV_per_cm": {"r²SCAN+rVV10": 35.9, "PBEsol": 33.3, "LDA": 44.4}, "polarisation_gained_in_each_field_uC_per_cm2": {"r²SCAN+rVV10": [3.39, 2.79], "PBEsol": [3.07, 2.65], "LDA": [4.5, 3.19]}, "energy_stored_in_each_field_J_per_cm3": {"r²SCAN+rVV10": [1.77, 1.36], "PBEsol": [1.59, 1.3], "LDA": [2.46, 1.54]}}, "soft_mode_along_a_b_c_per_cm": {"r²SCAN+rVV10": [245, 245, 113], "PBEsol": [234, 234, 109], "LDA": [127, 127, 111]}, "its_share_of_the_ions'_permittivity": {"r²SCAN+rVV10": [0.13, 0.13, 0.77], "PBEsol": [0.11, 0.11, 0.81], "LDA": [0.17, 0.17, 0.7]}, "the_cell's_lowest_and_highest_optical_vibration_per_cm": {"PBEsol": [61, 844]}, "gap_eV": {"r²SCAN+rVV10": 2.57, "PBEsol": 2.2, "LDA": 2.14, "HSE06": 3.81, "dielectric-dependent hybrid": 3.77}, "dielectric-dependent_hybrid's_share_of_exact_exchange": 0.168, "space_group": {"r²SCAN+rVV10": "Cm, whose arrangement is itself polar", "PBEsol": "Cm, whose arrangement is itself polar", "LDA": "Cm, whose arrangement is itself polar"}, "a_b_c_A": {"r²SCAN+rVV10": [4.543, 4.543, 2.984], "PBEsol": [4.556, 4.556, 2.978], "LDA": [4.513, 4.513, 2.957]}, "angles_deg": {"r²SCAN+rVV10": [89.6, 89.6, 89.2], "PBEsol": [89.6, 89.6, 89.0], "LDA": [89.6, 89.6, 89.2]}, "volume_per_formula_unit_A3": {"r²SCAN+rVV10": 30.78, "PBEsol": 30.9, "LDA": 30.1}, "mean_polar_shift_of_Ti_along_a_b_c_A": {"r²SCAN+rVV10": [-0.031, -0.031, 0.056], "PBEsol": [-0.035, -0.035, 0.066], "LDA": [-0.026, -0.026, 0.053]}, "polarisation_of_the_ions'_shifts_by_formal_charges_uC_per_cm2": {"r²SCAN+rVV10": 11.7, "PBEsol": 13.3, "LDA": 10.7}, "as_a_film": {"normal_along_a_b_c": [0.71, 0.71, -0.01], "mean_stress_in_the_plane_GPa": {"r²SCAN+rVV10": 5.1, "PBEsol": 4.6, "LDA": 5.1}, "energy_over_the_stress-free_cell_meV_per_formula_unit": {"r²SCAN+rVV10": 9.9, "PBEsol": 9.1, "LDA": 9.9}}, "what_explains_them_in_r²SCAN+rVV10": {"by_element": {"Al": {"mean_bond_A": 1.883, "shortest_bond_A": 1.785, "coordination": 5.4, "largest_shift_A": 0.29, "mean_PBEsol_born_charge_along_a_b_c_e": [3.46, 3.46, 3.53]}, "Ti": {"mean_bond_A": 1.936, "shortest_bond_A": 1.757, "coordination": 5.4, "largest_shift_A": 0.43, "mean_PBEsol_born_charge_along_a_b_c_e": [5.24, 5.24, 6.39]}, "O": {"largest_shift_A": 0.29, "mean_PBEsol_born_charge_along_a_b_c_e": [-2.56, -2.56, -3.02]}}, "framework's_bonds": {"ideal": 45, "lost": 0, "new": 0}, "cations_on_the_sites_beside_each_anion_vacancy": ["Al Ti Ti"], "valence_edge": {"over_the_mean_potential_at_the_oxygen_cores_eV": 122.66, "elements'_shares": {"O": 0.98}}, "conduction_edge": {"over_the_mean_potential_at_the_oxygen_cores_eV": 125.24, "elements'_shares": {"Ti": 0.88, "O": 0.09}}}, "changes": {"from": "rutile TiO₂ with 2 Al for Ti and 1 O vacancy in 8 formula units, in the lowest arrangement found, as a (110) film at 0% biaxial strain", "1000 over the static permittivity normal to the film": {"r²SCAN+rVV10": -3.9, "PBEsol": -4.1, "LDA": -4.4, "methods_agree_on_the_sign": "yes"}, "1000 over the mean static permittivity": {"r²SCAN+rVV10": -7.2, "PBEsol": -6.2, "LDA": -7.5, "methods_agree_on_the_sign": "yes"}, "the permittivity between fields of ±1 MV/cm normal to the film": {"r²SCAN+rVV10": 4.7, "PBEsol": 4.4, "LDA": 8.6, "methods_agree_on_the_sign": "yes"}, "the gap, in eV": {"r²SCAN+rVV10": 0.0, "PBEsol": 0.03, "LDA": 0.0, "HSE06": 0.01, "dielectric-dependent hybrid": -0.01, "methods_agree_on_the_sign": "too close to tell"}}, "r²SCAN+rVV10_structure": {"cell_A": [[4.574, 4.574, 0.037], [4.511, -4.511, 0.0], [-4.565, -0.054, -5.985]], "fractional_positions": {"Al": "0.3692 0.8678 0.7356; 0.8744 0.3960 0.7921", "Ti": "0.1083 0.6319 0.2638; 0.3209 0.2520 0.5040; 0.5831 0.1016 0.2033; 0.9818 0.9958 0.9916; 0.7376 0.7505 0.5011; 0.4708 0.4940 0.9880", "O": "0.3698 0.1743 0.7387; 0.3698 0.5644 0.7387; 0.0567 0.7527 0.5054; 0.4504 0.7529 0.5058; 0.1346 0.3210 0.2613; 0.1346 0.9403 0.2613; 0.1907 0.4990 0.9980; 0.8803 0.0813 0.7568; 0.8803 0.6754 0.7568; 0.6079 0.2562 0.5125; 0.6269 0.4251 0.2529; 0.2932 0.9892 0.9783; 0.6840 0.9936 0.9871; 0.6269 0.8279 0.2529; 0.8027 0.5070 0.0141"}}, "notes_on_the_results": {"doubts": ["In the LDA the cell is polar, so its permittivity may be a frozen ferroelectric's, and far from that at room temperature."]}, "run_times": ["a search with the learned potential PET-MAD, 2 runs (23 atoms): 80 to 105 s each on 16 vCPUs (AMD EPYC, Intel Xeon).", "a search with the learned potential PET-MAD (23 atoms): 110 s on 32 vCPUs (Intel Xeon).", "PBEsol relaxation in VASP, 10 runs (23 atoms): 138 to 295 s each on 16 vCPUs (AMD EPYC, Intel Xeon).", "PBEsol forces on displaced atoms in VASP, 12 runs (23 atoms): 676 to 1,400 s each on 16 vCPUs (AMD EPYC, Intel Xeon).", "r²SCAN+rVV10 relaxation in VASP, 2 runs (23 atoms): 745 to 969 s each on 16 vCPUs (AMD EPYC).", "PBEsol permittivity and Born charges by perturbation theory in VASP, 3 runs (23 atoms): 849 to 1,410 s each on 16 vCPUs (AMD EPYC).", "r²SCAN+rVV10 forces on displaced atoms in VASP, 9 runs (23 atoms): 610 to 821 s each on 16 vCPUs (AMD EPYC).", "r²SCAN+rVV10 relaxation under constant forces in VASP, 2 runs (23 atoms): 966 to 1,615 s each on 16 vCPUs (AMD EPYC, Intel Xeon).", "r²SCAN+rVV10 levels on a fine mesh in VASP (23 atoms): 388 s on 16 vCPUs (AMD EPYC).", "PBEsol relaxation under constant forces in VASP, 2 runs (23 atoms): 281 to 317 s each on 16 vCPUs (AMD EPYC).", "PBEsol levels on a fine mesh in VASP, 3 runs (23 atoms): 229 to 384 s each on 16 vCPUs (AMD EPYC).", "LDA relaxation in VASP, 2 runs (23 atoms): 231 to 309 s each on 16 vCPUs (AMD EPYC, Intel Xeon).", "LDA forces on displaced atoms in VASP, 4 runs (23 atoms): 158 to 932 s each on 16 vCPUs (AMD EPYC).", "LDA permittivity and Born charges by perturbation theory in VASP (23 atoms): 751 s on 16 vCPUs (AMD EPYC).", "LDA relaxation under constant forces in VASP, 2 runs (23 atoms): 162 to 314 s each on 16 vCPUs (AMD EPYC, Intel Xeon).", "LDA levels on a fine mesh in VASP (23 atoms): 310 s on 16 vCPUs (AMD EPYC).", "HSE06 single point in VASP, 2 runs (23 atoms): 455 to 703 s each on 32 vCPUs (AMD EPYC).", "dielectric-dependent hybrid single point in VASP (23 atoms): 511 s on 32 vCPUs (AMD EPYC)."]}